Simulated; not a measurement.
{"formula": "U2SnN2", "space_group": "I4/mmm", "property": "Bader charges", "method": {"name": "r²SCAN, with Bader's analysis of the density", "program": "our DFT code", "known_error": "In our tests on over 100 crystals, our DFT code's and VASP's mean charges of an element differed by 0.01 e in the median, and by about 0.3 e at most, in perchlorates, where our DFT code's match a calculation with all the electrons."}, "notes": ["A Bader charge is not an oxidation state: in a salt it's usually smaller, and in an alloy it also counts how the atoms share the space.", "Our own script averages the atoms' charges, and gives any maximum of the density on a bond between two like atoms of a non-metal or metalloid to those atoms.", "Electrons between the atoms, as in an electride, count as an atom's unless the density has a maximum there.", "The values leave out spin–orbit coupling.", "The remaining notes are on the crystal's structure and ground state.", "A partly filled 5f shell has several states in r²SCAN, and a calculation can end in one that is up to 0.1 eV per atom above the lowest, with another gap and another ranking of the magnetic orders. In our tests, r²SCAN's volumes for metals with moments on uranium ran from 4% too small to 7% too large. In our tests against measurement, r²SCAN bound U₂N₃ too strongly, by 0.12 to 0.15 eV per atom, though it had UN's formation energy right.", "DFT can miss strong correlation in the 5f bands of uranium, so the real states at the Fermi level may be quite different.", "r²SCAN can give a metal moments that are too large, or that the real one lacks, and can choose the wrong order."], "caution": "The crystal's structure or ground state is in some doubt; see the notes after the results.", "structure": {"cell": {"a": 3.888, "c": 12.788}, "sites": [["U", "4e", 0, 0, 0.3388], ["Sn", "2a", 0, 0, 0], ["N", "4d", 0, 0.5, 0.25]], "relaxed_in": "r²SCAN", "starting_structure": "a calculated one, made by putting other elements into a structure from the Materials Project or the Crystallography Open Database and relaxing it with the learned potential PET-OMat"}, "values": {"mean_charges_e": {"U": 2.03, "Sn": -1.01, "N": -1.53}, "mean_basin_volumes_Å3": {"U": 19.4, "Sn": 34.2, "N": 11.8}}, "ground_state": {"method": "r²SCAN", "program": "our DFT code", "energy_above_hull_meV_per_atom": 0, "magnetic_order": "ferromagnetic", "kind_of_order_is_decided_in_this_method": false}, "notes_on_the_results": {"notes": ["The remaining notes are on the crystal's structure and ground state.", "The ground state's moments on uranium are the spins alone, without the orbital moments that spin–orbit coupling brings. The real moments on uranium, and their order, may be quite different, and in many such metals they vanish.", "The magnetic order is undecided, since the lowest states are too close to rank with confidence."]}, "run_times": {"this_property": ["Our DFT code, r²SCAN single point with Bader charges (5 atoms, 972 k-points, spin-polarised): 37 s on 4 vCPUs (Intel Xeon)."]}}